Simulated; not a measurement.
{"formula": "LuP3O9", "space_group": "Cc", "property": "orbital make-up of the electronic states", "method": {"name": "r²SCAN, with Löwdin's projections of the states", "program": "our DFT code", "known_error": "In our tests on 61 crystals, our DFT code and VASP agreed within 0.05 eV on a centre and 1 point on a share nine times in ten, but another choice of orbitals often changes a share by 10 to 60% of itself, and typically moves a centre by 0.1 eV, or by 0.3 for an early metal's d and 0.7 for a metal's p."}, "notes": ["Our DFT code projects the states on free atoms' orbitals, made orthogonal by Löwdin's method, and our own script averages over energy, so counts and shares are approximate.", "A shell's centre is the mean energy of the middle 80% of its filled states, over all its element's atoms, and its marks are the means around their 10% and 90% points. Its count includes its share of the bonds, so a formally empty shell has one too.", "Energies are from the valence-band top, and states are counted down to −12 eV. A shell may have gaps between its marks, so its centre is a mean and needn't be a level. Weight in a distant band can pull a mark far out, and the centre too.", "The shares of the highest filled and the lowest empty state are means over any states that are degenerate with them. Those within 0.3 eV can differ, since a flatter band nearby can outweigh that state.", "The d shell of Lu is wide enough to take in part of the neighbours' states, so its weight in the filled states can be too high.", "r²SCAN puts Lu's filled 4f levels too high, so their centre is too shallow, and their share of the highest filled states can be too high.", "These states are calculated without spin–orbit coupling, which would split Lu 4f.", "The remaining notes are on the crystal's structure and ground state.", "A real form can lie above another if it is made at high pressure or temperature. DFT can also misrank two forms, as r²SCAN puts rutile above anatase, and hcp Co above bcc.", "The gap in r²SCAN is typically 20 to 30% too narrow, by our tests."], "caution": "Some of these results are doubtful; see the notes after them.", "structure": {"cell": {"a": 13.973, "b": 20.048, "c": 9.985, "beta": 127.2}, "sites": [["Lu", "4a", 0, 0.0771, 0], ["Lu", "4a", 0.0012, 0.4103, 0.9981], ["Lu", "4a", 0.4836, 0.2567, 0.9607], ["P", "4a", 0.1416, 0.1358, 0.8226], ["P", "4a", 0.1419, 0.1968, 0.3082], ["P", "4a", 0.1519, 0.4709, 0.8345], ["P", "4a", 0.226, 0.3618, 0.701], ["P", "4a", 0.2552, 0.307, 0.2568], ["P", "4a", 0.2618, 0.0283, 0.7744], ["P", "4a", 0.3361, 0.1367, 0.6443], ["P", "4a", 0.3442, 0.2002, 0.1424], ["P", "4a", 0.3492, 0.4682, 0.6607], ["O", "4a", 0.0409, 0.2241, 0.303], ["O", "4a", 0.0554, 0.102, 0.8414], ["O", "4a", 0.0629, 0.459, 0.8678], ["O", "4a", 0.0923, 0.1683, 0.6587], ["O", "4a", 0.1114, 0.162, 0.1551], ["O", "4a", 0.1265, 0.475, 0.2152], ["O", "4a", 0.1343, 0.3287, 0.1069], ["O", "4a", 0.1316, 0.3149, 0.5751], ["O", "4a", 0.1433, 0.0023, 0.1428], ["O", "4a", 0.1704, 0.4019, 0.7759], ["O", "4a", 0.2135, 0.1465, 0.4616], ["O", "4a", 0.215, 0.1897, 0.9676], ["O", "4a", 0.2411, 0.2528, 0.3618], ["O", "4a", 0.2469, 0.0854, 0.8718], ["O", "4a", 0.244, 0.4154, 0.5993], ["O", "4a", 0.2818, 0.48, 0.0095], ["O", "4a", 0.3106, 0.0656, 0.6861], ["O", "4a", 0.3231, 0.2694, 0.1967], ["O", "4a", 0.3404, 0.3585, 0.3768], ["O", "4a", 0.3448, 0.3344, 0.842], ["O", "4a", 0.3491, 0.188, 0.7621], ["O", "4a", 0.3599, 0.0156, 0.4058], ["O", "4a", 0.372, 0.1475, 0.2662], ["O", "4a", 0.3815, 0.499, 0.3167], ["O", "4a", 0.4365, 0.13, 0.6322], ["O", "4a", 0.4341, 0.2124, 0.1111], ["O", "4a", 0.4495, 0.4385, 0.6675]], "relaxed_in": "r²SCAN", "starting_structure": "a measured one from the Crystallography Open Database"}, "values": {"filled_shells": {"Lu 5d": {"electrons_per_atom": 1.1, "centre_eV": -3.48, "lower_mark_eV": -6.0, "upper_mark_eV": -1.1}, "Lu 4f": {"electrons_per_atom": 14.0, "centre_eV": -1.15, "lower_mark_eV": -1.6, "upper_mark_eV": -0.7}, "P 3p": {"electrons_per_atom": 1.1, "centre_eV": -5.77, "lower_mark_eV": -10.2, "upper_mark_eV": -2.0}, "O 2p": {"electrons_per_atom": 5.0, "centre_eV": -2.89, "lower_mark_eV": -7.2, "upper_mark_eV": -0.5}}, "shares_within_0.3_eV_of_the_valence_band_top_percent": {"O 2p": 88, "Lu 4f": 10, "the rest": 1}, "shares_within_0.3_eV_of_the_conduction_band_bottom_percent": {"O 2p": 4, "P 3p": 1, "Lu 5d": 1, "the rest": 95}, "shares_of_the_highest_filled_state_percent": {"O 2p": 87, "Lu 4f": 12, "the rest": 1}, "shares_of_the_lowest_empty_state_percent": {"O 2p": 3, "Lu 5d": 1, "the rest": 97}}, "ground_state": {"method": "r²SCAN", "program": "our DFT code", "energy_above_hull_meV_per_atom": 7, "magnetic_order": "none"}, "notes_on_the_results": {"notes": ["What a shell has below the lowest energy that is counted, as in the 2s bands of N, O and F, is left out, so its count can be short. That limit may run through a band here, so the marks and centres of P 3p may depend on it.", "The rest of the states lies in shells that aren't named, such as most elements' outer s, or in no orbital, as between the atoms. At the conduction-band bottom it is so large that the named shells are a poor description. Most metals' empty p shells aren't projected on, so their neighbours' counts and shares take in part of that weight.", "The remaining notes are on the crystal's structure and ground state.", "The crystal lies 7 meV per atom above another structure of this formula, one from the Materials Project in space group P2_1/m."]}, "run_times": {"this_property": ["Our DFT code, r²SCAN single point with density of states (78 atoms, 3×3×3 k-mesh, 7×7×7 k-mesh for the density of states): 27 min on 16 vCPUs (Intel Xeon)."]}}